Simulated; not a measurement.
{"formula": "CuMgRhF6", "space_group": "P4_2nm", "property": "effective masses", "method": {"name": "r²SCAN without spin–orbit coupling or phonons, as the bare bands' conductivity masses, averaged over each edge's carriers at 300 K", "program": "The DFT code and BoltzTraP2 26.3.1"}, "notes": ["A carrier's mass is the harmonic mean over directions.", "The distance to the next band is the least at one k-point, among the states within 0.1 eV of the edge.", "Spin–orbit coupling splits a degenerate valence top, and can make the holes' density-of-states mass lighter.", "Values are capped at 50 mₑ. A heavier mass is only rough, and the interpolation's noise can make it far too light.", "The remaining notes are on the crystal's structure and ground state.", "r²SCAN puts Cu's and Ag's filled d levels too high, so such a compound's gap is typically 1 to 2 eV too narrow, and can close."], "caution": "Some of these results are doubtful; see the notes after them.", "values": {"electron_mass_mₑ": 3.8, "electron_masses_by_direction_mₑ": {"in the ab plane": 2.7, "along c": 20}, "electron_density_of_states_mass_mₑ": 4.4, "effective_density_of_conduction_states_at_300_K_per_cm3": 2.3e+20, "conduction_bottom_at": "A", "distance_to_the_next_conduction_band_eV": 0.0, "hole_mass_mₑ": "over 50", "hole_masses_by_direction_mₑ": {"in the ab plane": "over 50", "along c": "over 50"}, "hole_density_of_states_mass_mₑ": "over 50", "valence_top_at": "Z", "distance_to_the_next_valence_band_eV": 0.0}, "structure": {"cell": {"a": 4.743, "c": 9.465}, "sites": [["Cu", "2a", 0, 0, 0], ["Mg", "2a", 0, 0, 0.3308], ["Rh", "2a", 0, 0, 0.6656], ["F", "4c", 0.1903, 0.1903, 0.4995], ["F", "4c", 0.1988, 0.1988, 0.1718], ["F", "4c", 0.2032, 0.2032, 0.8253]], "relaxed_in": "r²SCAN", "starting_structure": "a calculated one from the Alexandria database"}, "ground_state": {"method": "r²SCAN", "program": "dft", "energy_above_hull_meV_per_atom": 109, "magnetic_order": "none"}, "notes_on_the_results": {"notes": ["Holes, whose edge lies at Z: 64 mₑ in the ab plane and 87 along c, with a harmonic mean of 70. Their density-of-states mass, with all bands and valleys, is 56 mₑ. Two bands meet at the edge, to within 5 meV.", "HSE06 puts the valence top at X, so the holes' masses may differ from these.", "The gap of these bands, 0.52 eV, is well under HSE06's with spin–orbit coupling, 1.34, but HSE06 can overstate the gaps of such compounds, so either may be the nearer."], "on_the_method": {"known_error": "We have no test on bands as narrow as its electrons' and holes', whose masses depend strongly on the functional, and whose real carriers often hop as small polarons."}}, "run_times": {"this_property": ["r²SCAN single point with band energies, 2 runs (18 atoms, 100 k-points): 14 s (bands at 1 k-point) and 24 s (bands at 32 k-points) on 4 vCPUs (AMD EPYC).", "r²SCAN single point with band energies, 4 runs (18 atoms, 100 k-points): from 15 s (bands at 115 k-points) to 36 s (bands at 320 k-points) on 16 vCPUs (AMD EPYC), summing to 1.7 min.", "BoltzTraP2, band interpolation and Boltzmann transport (18 atoms, 8 bands, 258 irreducible k-points): 7 s on 4 vCPUs (AMD EPYC).", "Together these used 31 vCPU-minutes."]}}